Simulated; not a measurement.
{"formula": "TaWMo2", "space_group": "P4/mmm", "property": "relaxed structure and formation energy", "method": {"name": "r²SCAN", "program": "dft", "known_error": "On alloys and other crystals with few anions or none in our tests, it missed measured formation enthalpies by 0.05 eV per atom and volumes by 1.5% on average. Its competing phases and elements may have used any of our builds. Put on one zero, their energies agreed within 0.13 meV per atom in nine of ten, but about one magnetic run in fifty ended in another state."}, "notes": ["A learned potential took the relaxation's first steps, and DFT finished it. No distortion of lower symmetry was looked for, except any that an order of spins or orbitals brings, so the crystal may be unstable against one.", "The values with spin–orbit coupling rest on a further run, with no atom moved. All the others leave it out.", "The hull is built from a list of measured and predicted phases of these elements, in the same method. Most of those were relaxed by a learned potential and then loosely by DFT, which in a few left the potential's cell as it was.", "In our tests the cohesive energies of 22 transition metals missed by 0.4 eV per atom on average, and a compound carries its elements' errors in proportion.", "The states at the Fermi level are averaged over about 0.1 eV.", "The formation energy is relative to bcc Ta, bcc W and bcc Mo."], "caution": "Some of these results are doubtful; see the notes after them.", "values": {"formation_energy_eV_per_atom": -0.139, "energy_above_hull_meV_per_atom": 4, "cohesive_energy_eV_per_atom": 6.94, "band_gap_eV": 0.0, "states_at_fermi_level_per_eV_per_atom": 0.43, "unenhanced_sommerfeld_coefficient_mJ_per_K2_per_mol_of_atoms": 1.01, "density_g_per_cm3": 14.27, "volume_Å3_per_atom": 16.2, "magnetic_order": "none", "formation_energy_with_spin_orbit_eV_per_atom": -0.14, "band_gap_with_spin_orbit_eV": 0.0, "states_at_fermi_level_with_spin_orbit_per_eV_per_atom": 0.43, "dimensions_of_bonding": 3, "is_polar": false, "nearest_neighbours_Å": {"W–Mo": 2.74, "Ta–Mo": 2.78}, "neighbours": {"Ta": "8 Mo at 2.78 Å, 4 Ta at 3.19 Å and 2 W at 3.19 Å", "W": "8 Mo at 2.74 Å, 4 W at 3.19 Å and 2 Ta at 3.19 Å", "Mo": "4 W at 2.74 Å, 4 Ta at 2.78 Å and 6 Mo (1 at 3.12, 4 at 3.19 and 1 at 3.26 Å)"}, "lowest_mixture_of_other_formulas": [{"formula": "Ta2W3Mo4", "space_group": "P-3m1", "share_of_atoms": 0.75, "formation_energy_eV_per_atom": -0.131, "structure_is_from": "Alexandria"}, {"formula": "TaMo2", "space_group": "I4/mmm", "share_of_atoms": 0.25, "formation_energy_eV_per_atom": -0.182, "structure_is_from": "OQMD"}], "energy_above_that_mixture_meV_per_atom": 4}, "structure": {"cell": {"a": 3.186, "c": 6.38}, "sites": [["Ta", "1a", 0, 0, 0], ["W", "1b", 0, 0, 0.5], ["Mo", "2h", 0.5, 0.5, 0.2552]], "relaxed_in": "r²SCAN", "before_relaxation": {"source": "a calculated one from the Open Quantum Materials Database", "space_group": "P4/mmm", "cell": {"a": 3.198, "c": 6.408}, "sites": [["Ta", "1a", 0, 0, 0], ["W", "1b", 0, 0, 0.5], ["Mo", "2h", 0.5, 0.5, 0.2548]]}}, "notes_on_the_results": {"notes": ["Another structure of this formula, one from OQMD in space group Fm-3m, lies 2 meV per atom below the crystal, which counts as a tie, and has nearly the same volume.", "No lower state came from starting with parallel or opposed spins. The first, coarse run had moments, which died in the relaxation."]}, "run_times": {"relaxation_and_ground_state": ["The learned potential PET-MAD, first guess at the structure, which DFT may not use (4 atoms): 12 s on 4 vCPUs (AMD EPYC).", "r²SCAN single point, 11 runs: from 5 s (4 atoms, 486 k-points, light settings) to 12 s (8 atoms, 256 k-points, spin-polarised, light settings) on 4 vCPUs (AMD EPYC), summing to 81 s.", "r²SCAN relaxation, 2 runs (4 atoms, 512 k-points, spin-polarised, 5 steps): 12 to 14 s each on 4 vCPUs (AMD EPYC).", "r²SCAN relaxation (4 atoms, 3,150 k-points, 5 steps): 12 s on 16 vCPUs (AMD EPYC).", "r²SCAN single point with band energies (4 atoms, 648 k-points, bands at 306 k-points): 9 s on 4 vCPUs (AMD EPYC).", "r²SCAN single point with density of states (4 atoms, 2,250 k-points): 12 s on 4 vCPUs (AMD EPYC).", "r²SCAN+SOC single point with density of states (4 atoms, 2,250 k-points): 13 s on 16 vCPUs (AMD EPYC).", "Together these used 16 vCPU-minutes."]}}